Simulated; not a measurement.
{"formula": "V3Ir4Zn", "space_group": "P4/mmm", "property": "relaxed structure and formation energy", "method": {"name": "r²SCAN", "program": "dft", "known_error": "On magnetic metals in our tests, it missed measured formation enthalpies by 0.08 eV per atom and volumes by 2% on average. Its competing phases and elements may have used any of our builds. Put on one zero, their energies agreed within 0.13 meV per atom in nine of ten, but about one magnetic run in fifty ended in another state."}, "notes": ["A learned potential took the relaxation's first steps, and DFT finished it. No distortion of lower symmetry was looked for, except any that an order of spins or orbitals brings, so the crystal may be unstable against one.", "The values with spin–orbit coupling rest on a further run, with no atom moved and the spins started along c. All the others leave it out.", "The hull is built from a list of measured and predicted phases of these elements, in the same method. Most of those were relaxed by a learned potential and then loosely by DFT, which in a few left the potential's cell as it was.", "In our tests the cohesive energies of 22 transition metals missed by 0.4 eV per atom on average, and a compound carries its elements' errors in proportion.", "The states at the Fermi level are averaged over about 0.1 eV.", "A label such as V1 counts that element's sites, in the structure's order.", "The formation energy is relative to bcc V, fcc Ir and hcp Zn.", "Our list of phases has no other structure of this formula, so none was compared.", "r²SCAN can give a metal moments that are too large, or that the real one lacks, and can choose the wrong order."], "caution": "Some of these results are doubtful; see the notes after them.", "values": {"formation_energy_eV_per_atom": -0.519, "energy_above_hull_meV_per_atom": 25, "cohesive_energy_eV_per_atom": 6.02, "band_gap_eV": 0.0, "states_at_fermi_level_per_eV_per_atom": 0.62, "unenhanced_sommerfeld_coefficient_mJ_per_K2_per_mol_of_atoms": 1.45, "density_g_per_cm3": 14.9, "volume_Å3_per_atom": 13.75, "magnetic_order": "antiferromagnetic", "kind_of_order_is_decided_in_this_method": false, "net_moment_μB_per_formula_unit": 0.0, "formation_energy_with_spin_orbit_eV_per_atom": -0.512, "band_gap_with_spin_orbit_eV": 0.0, "states_at_fermi_level_with_spin_orbit_per_eV_per_atom": 0.64, "dimensions_of_bonding": 3, "is_polar": false, "nearest_neighbours_Å": {"V–Ir": 2.57, "Ir–Zn": 2.68}, "neighbours": {"V1": "8 Ir at 2.64 Å and 4 V at 2.79 Å [cuboctahedron]", "V2": "8 Ir (4 at 2.57 and 4 at 2.70 Å) and 4 V at 2.79 Å [cuboctahedron]", "Ir1": "8 V (4 at 2.64 and 4 at 2.70 Å) and 4 Ir at 2.79 Å [cuboctahedron]", "Ir2": "4 V at 2.57 Å, 4 Zn at 2.68 Å and 4 Ir at 2.79 Å [cuboctahedron]", "Zn": "8 Ir at 2.68 Å and 4 Zn at 2.79 Å [cuboctahedron]"}, "shortest_distances_of_other_pairs_Å": {"V–Zn": 3.45}, "lowest_mixture_of_other_formulas": [{"formula": "VIr", "space_group": "Cmmm", "share_of_atoms": 0.681, "formation_energy_eV_per_atom": -0.605, "structure_is_from": "the Materials Project"}, {"formula": "Ir4Zn9", "space_group": "I4/mmm", "share_of_atoms": 0.181, "formation_energy_eV_per_atom": -0.305, "structure_is_from": "our own calculations"}, {"formula": "VIr3", "space_group": "P6_3/mmc", "share_of_atoms": 0.139, "formation_energy_eV_per_atom": -0.554, "structure_is_from": "the Materials Project"}], "energy_above_that_mixture_meV_per_atom": 25}, "structure": {"cell": {"a": 2.794, "c": 14.092}, "sites": [["V", "1a", 0, 0, 0], ["V", "2g", 0, 0, 0.2551], ["Ir", "2h", 0.5, 0.5, 0.1246], ["Ir", "2h", 0.5, 0.5, 0.3719], ["Zn", "1b", 0, 0, 0.5]], "relaxed_in": "r²SCAN", "before_relaxation": {"source": "a calculated one from the Alexandria database", "space_group": "P4/mmm", "cell": {"a": 2.798, "c": 14.327}, "sites": [["V", "1a", 0, 0, 0], ["V", "2g", 0, 0, 0.2534], ["Ir", "2h", 0.5, 0.5, 0.1246], ["Ir", "2h", 0.5, 0.5, 0.37], ["Zn", "1b", 0, 0, 0.5]]}}, "notes_on_the_results": {"notes": ["The VIr₃ in the mixture lies 19 meV per atom below a measured form, which is in space group Pm-3m (COD 1538096).", "The magnetic order is undecided, since the lowest states are too close to rank with confidence.", "In its magnetic order, a distortion strains the crystal by up to 0.2% and shifts atoms by up to 0.03 Å, which is averaged out in the structure that is given."]}, "run_times": {"relaxation_and_ground_state": ["The learned potential PET-OMat, first guess at the structure, which DFT may not use (8 atoms): 8 s on 4 vCPUs (Intel Xeon).", "r²SCAN single point, 13 runs: from 8 s (8 atoms, 392 k-points, light settings) to 68 s (8 atoms, 1,024 k-points, spin-polarised) on 4 vCPUs, summing to 5.8 min.", "r²SCAN single point, 8 runs (spin-polarised): from 14 s (16 atoms, 200 k-points, light settings) to 99 s (32 atoms, 256 k-points) on 16 vCPUs (AMD EPYC), summing to 5.3 min.", "r²SCAN relaxation, 4 runs (spin-polarised): from 14 s (8 atoms, 507 k-points, 5 steps) to 3.4 min (32 atoms, 256 k-points, 6 steps) on 16 vCPUs (AMD EPYC), summing to 5.6 min.", "r²SCAN single point, 4 runs (16 atoms, spin-polarised, light settings): from 2.5 min (196 k-points) to 4.4 min (200 k-points) on 4 vCPUs, summing to 13 min.", "r²SCAN single point, 2 runs (16 atoms, 200 k-points, spin-polarised, light settings): 2.9 to 3.0 min each on 16 vCPUs (AMD EPYC).", "r²SCAN single point with band energies (32 atoms, 256 k-points, bands at 115 k-points, spin-polarised): 2.6 min on 16 vCPUs (AMD EPYC).", "r²SCAN single point with density of states (32 atoms, 40 k-points, 320-point k-mesh for the density of states, spin-polarised): 62 s on 16 vCPUs (AMD EPYC).", "r²SCAN+SOC single point with density of states (32 atoms, 40 k-points, 320-point k-mesh for the density of states): 4.1 min on 16 vCPUs (AMD EPYC).", "Together these used 7.8 vCPU-hours."]}}